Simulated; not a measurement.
{"formula": "Ba4MgPu3O12", "space_group": "C2/m", "property": "magnetic ground state among collinear orders", "method": {"name": "r²SCAN+U (U = 1 eV on Pu)", "program": "dft", "known_error": "Our tests don't give its error for the magnetic order of a compound of Np or Pu, and it can choose the wrong order, or give one to a crystal that really has none."}, "notes": ["The moments are spins alone, and a site's is that within a sphere whose radius is about 0.4 of its atom's shortest bond.", "A label such as Pu3 counts that element's sites, in the structure's order.", "The values with spin–orbit coupling rest on a further run, with no atom moved and the spins started along c. All the others leave it out. A small change in an actinide's spin doesn't show that the coupling matters little.", "The crystal's structure is within 0.1 Å of space group I4/m.", "The moments on plutonium are the spins alone, without the orbital moment, which opposes the spin and is usually as large or larger. The real moments on plutonium, and their order, may be quite different, or they may vanish.", "With spin–orbit coupling a gap in r²SCAN+U is usually too narrow, so it needn't be nearer the real one than the gap without.", "With a U, an order of the f orbitals can distort a crystal far more than it really does."], "caution": "Some of these results are doubtful; see the notes after them.", "values": {"magnetic_order": "ferrimagnetic", "kind_of_order_is_decided_in_this_method": true, "net_moment_μB_per_formula_unit": 4.0, "magnetisation_T": 0.15, "site_moments_μB": {"Pu3": -2.74, "Pu2": 2.79, "Pu1": 3.51, "O4": -0.06, "O5": 0.07, "O3": -0.07, "O1": -0.05}, "with_spin_orbit": {"sizes_of_spin_moments_μB": {"Pu": {"from": 2.53, "to": 3.31}}, "net_spin_moment_μB_per_formula_unit": 3.84}, "without_it_on_the_same_k_points": {"sizes_of_spin_moments_μB": {"Pu": {"from": 2.74, "to": 3.51}}, "net_spin_moment_μB_per_formula_unit": 4.0}, "list_of_orders": [{"order": "the ground state's order (spins opposed in all of the Pu1–Pu3 pairs at 4.28 Å, none of the Pu1–Pu2 pairs at 4.29 Å and all of the Pu2–Pu3 pairs at 4.35 Å)", "energy_meV_per_magnetic_atom": -12.6}, {"order": "spins opposed in none of the Pu1–Pu3 pairs at 4.28 Å, none of the Pu1–Pu2 pairs at 4.29 Å and all of the Pu2–Pu3 pairs at 4.35 Å", "energy_meV_per_magnetic_atom": -6.8}, {"order": "spins opposed in half of the Pu1–Pu3 pairs at 4.28 Å, none of the Pu1–Pu2 pairs at 4.29 Å and half of the Pu2–Pu3 pairs at 4.35 Å", "energy_meV_per_magnetic_atom": -6.2}, {"order": "spins opposed in all of the Pu1–Pu3 pairs at 4.28 Å, all of the Pu1–Pu2 pairs at 4.29 Å and all of the Pu2–Pu3 pairs at 4.35 Å", "energy_meV_per_magnetic_atom": -2.2}, {"order": "parallel spins", "energy_meV_per_magnetic_atom": 0}]}, "structure": {"cell": {"a": 12.091, "b": 8.693, "c": 8.552, "beta": 134.82}, "sites": [["Ba", "4e", 0.25, 0.25, 0], ["Ba", "4f", 0.25, 0.25, 0.5], ["Mg", "2a", 0, 0, 0], ["Pu", "2b", 0, 0.5, 0], ["Pu", "2c", 0, 0, 0.5], ["Pu", "2d", 0, 0.5, 0.5], ["O", "4g", 0, 0.2493, 0], ["O", "4h", 0, 0.2503, 0.5], ["O", "4i", 0.033, 0, 0.2916], ["O", "4i", 0.2446, 0, 0.7839], ["O", "4i", 0.2603, 0, 0.2252], ["O", "4i", 0.4557, 0, 0.7003]], "relaxed_in": "r²SCAN+U (U = 1 eV on Pu)", "starting_structure": "a calculated one from the Alexandria database"}, "ground_state": {"method": "r²SCAN+U", "program": "dft", "energy_above_hull_meV_per_atom": 19}, "notes_on_the_results": {"notes": ["By their coarse meshes of k-points, the list's energies can be several meV off.", "The crystal's relaxation began in space group Im-3m with 20 atoms in the primitive cell, and didn't keep that symmetry.", "Spins are opposed in all of the Pu1–Pu3 pairs at 4.28 Å and in none of the Pu1–Pu2 pairs at 4.29 Å. The pairs that O bridges at over 140° are Pu–O–Pu at 4.28 Å (160 to 162°), half opposed; and Pu–O–Pu at 4.35 Å (180°), all opposed.", "This is the lowest state found from 16 collinear starts. The list's distances and energies, per Pu, are from rougher runs with fewer k-points, on the structure relaxed from parallel spins. With the two compared states relaxed and with the full k-points, this state lies 12.7 meV per Pu below parallel spins. The list leaves out further states, from −5.2 up.", "The electrons with a U may settle in several states, and this is the lowest that a search found in this cell. The orbitals with a U have less symmetry than the starting structure, and the atoms were free to follow. A run that starts from free atoms' orbitals, with high parallel spins, ends instead in a metal. That lies 37 meV per atom above the lowest state that a search of the orbitals finds, with both on a starting guess that a learned potential had relaxed and DFT hadn't."]}}